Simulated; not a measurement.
{"formula": "Ti5Mn", "space_group": "P4/mmm", "property": "orbital make-up of the electronic states", "method": {"name": "r²SCAN, with Löwdin's projections of the states", "program": "our DFT code", "known_error": "In our tests on 61 crystals, our DFT code and VASP agreed within 0.05 eV on a centre and 1 point on a share nine times in ten, but another choice of orbitals often changes a share by 10 to 60% of itself, and typically moves a centre by 0.1 eV, or by 0.3 for an early metal's d and 0.7 for a metal's p."}, "notes": ["Our DFT code projects the states on free atoms' orbitals, made orthogonal by Löwdin's method, and our own script averages over energy, so counts and shares are approximate.", "A shell's centre is the mean energy of the middle 80% of its filled states, over all its element's atoms, and its marks are the means around their 10% and 90% points. Its count includes its share of the bonds, so a formally empty shell has one too.", "Energies are from the Fermi level, and states are counted down to −12 eV, or −17 for Ti 3d. A shell may have gaps between its marks, so its centre is a mean and needn't be a level. Weight in a distant band can pull a mark far out, and the centre too.", "Densities of states are of both spins, and are converged to about 5%, except beside narrow peaks and in dips. Those at the Fermi level are averaged over about 0.1 eV, so beside a steep edge they take in its tail.", "The rest of the states lies in shells that aren't named, such as most elements' outer s, or in no orbital, as between the atoms. Most metals' empty p shells aren't projected on, so their neighbours' counts and shares take in part of that weight.", "The remaining notes are on the crystal's structure and ground state.", "r²SCAN can give a metal moments that are too large, or that the real one lacks, and can choose the wrong order."], "structure": {"cell": {"a": 3.001, "c": 10.712}, "sites": [["Ti", "1a", 0, 0, 0], ["Ti", "2g", 0, 0, 0.3678], ["Ti", "2h", 0.5, 0.5, 0.1805], ["Mn", "1d", 0.5, 0.5, 0.5]], "relaxed_in": "r²SCAN", "starting_structure": "a calculated one from the Alexandria database"}, "values": {"filled_shells": {"Ti 3d": {"electrons_per_atom": 2.9, "centre_eV": -1.33, "lower_mark_eV": -2.7, "upper_mark_eV": -0.3}, "Mn 3d": {"electrons_per_atom": 6.1, "centre_eV": -1.45, "lower_mark_eV": -2.7, "upper_mark_eV": -0.5}}, "states_at_the_fermi_level_per_eV_per_atom": 1.0, "mean_states_per_eV_per_atom_in_ranges_from_the_fermi_level": {"−1.5 to 0 eV": 1.54, "−0.3 to 0 eV": 1.06, "0 to 0.3 eV": 1.21, "0 to 1.5 eV": 1.06}, "shares_at_the_fermi_level_percent": {"Ti 3d": 78, "Mn 3d": 7, "the rest": 15}, "states_at_the_fermi_level_per_eV_per_atom_of_its_element": {"Ti 3d": 0.93, "Mn 3d": 0.41}}, "ground_state": {"method": "r²SCAN", "program": "our DFT code", "energy_above_hull_meV_per_atom": 62, "magnetic_order": "antiferromagnetic"}, "notes_on_the_results": {"notes": ["Within 1.5 eV of the Fermi level the density of states, per eV and atom and averaged over about 0.1 eV, is highest (2.06) at −1.15 eV. It stays above half of that from −1.58 to −0.18 eV, which reaches beyond those 1.5 eV. Within 1.5 eV of the Fermi level it is lowest (0.89) at +1.35 eV."]}, "run_times": {"this_property": ["Our DFT code, r²SCAN single point with density of states, 2 runs (12 atoms, 9×9×9 k-mesh, 16×16×16 k-mesh for the density of states, spin-polarised): 34 to 75 s each on 16 vCPUs (AMD EPYC)."]}}